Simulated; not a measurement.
{"formula": "La4Sn", "space_group": "Imma", "property": "relaxed structure and formation energy", "method": {"name": "r²SCAN", "program": "dft", "known_error": "On alloys and other crystals with few anions or none in our tests, it missed measured formation enthalpies by 0.05 eV per atom and volumes by 1.5% on average. Its competing phases and elements may have used any of our builds. Put on one zero, their energies agreed within 0.13 meV per atom in nine of ten, but about one magnetic run in fifty ended in another state."}, "notes": ["A learned potential took the relaxation's first steps, and DFT finished it. No distortion of lower symmetry was looked for, except any that an order of spins or orbitals brings, so the crystal may be unstable against one.", "The values with spin–orbit coupling rest on a further run, with no atom moved. All the others leave it out.", "The hull is built from a list of measured and predicted phases of these elements, in the same method. Most of those were relaxed by a learned potential and then loosely by DFT, which in a few left the potential's cell as it was.", "The states at the Fermi level are averaged over about 0.1 eV.", "A label such as La1 counts that element's sites, in the structure's order.", "The formation energy is relative to double hcp La and grey Sn.", "Our list of phases has no other structure of this formula, so none was compared.", "r²SCAN puts grey tin, the reference for Sn, about 0.1 eV per atom too far below white tin, the metal (against the real difference in Mehl et al., arXiv:2010.07168). So a metal's formation energy can be about 0.1 eV too high for each Sn atom, as our fit to measured intermetallics also finds, with a wide scatter. That changes its energy above the hull only where elemental Sn is a competing phase."], "values": {"formation_energy_eV_per_atom": -0.376, "energy_above_hull_meV_per_atom": 69, "cohesive_energy_eV_per_atom": 4.17, "band_gap_eV": 0.0, "states_at_fermi_level_per_eV_per_atom": 1.17, "unenhanced_sommerfeld_coefficient_mJ_per_K2_per_mol_of_atoms": 2.76, "density_g_per_cm3": 6.92, "volume_Å3_per_atom": 32.37, "magnetic_order": "none", "formation_energy_with_spin_orbit_eV_per_atom": -0.374, "band_gap_with_spin_orbit_eV": 0.0, "states_at_fermi_level_with_spin_orbit_per_eV_per_atom": 1.17, "dimensions_of_bonding": 3, "is_polar": false, "nearest_neighbours_Å": {"La–La": 3.17, "La–Sn": 3.51}, "neighbours": {"La1": "8 La (2 at 3.46, 2 at 3.50 and 4 at 3.61 Å) and 4 Sn at 3.71 Å [cuboctahedron]", "La2": "3 Sn at 3.51 Å and 10 La (4 at 3.61, 4 at 3.76 and 2 at 3.98 Å)", "La3": "8 La at 3.17 to 3.98 Å and 3 Sn (2 at 3.51 and 1 at 3.65 Å)", "Sn": "13 La (7 at 3.51, 2 at 3.65 and 4 at 3.71 Å)"}, "energy_above_that_mixture_meV_per_atom": 69}, "structure": {"cell": {"a": 5.372, "b": 7.004, "c": 17.203}, "sites": [["La", "4a", 0, 0, 0], ["La", "4e", 0, 0.25, 0.4039], ["La", "8h", 0, 0.023, 0.7989], ["Sn", "4e", 0, 0.25, 0.6082]], "relaxed_in": "r²SCAN", "before_relaxation": {"source": "a calculated one from the Alexandria database", "space_group": "Imma", "cell": {"a": 5.387, "b": 7.001, "c": 17.098}, "sites": [["La", "4a", 0, 0, 0], ["La", "4e", 0, 0.25, 0.4032], ["La", "8h", 0, 0.0206, 0.799], ["Sn", "4e", 0, 0.25, 0.6087]]}}, "notes_on_the_results": {"notes": ["No lower state came from starting with parallel or opposed spins."]}, "run_times": {"relaxation_and_ground_state": ["The learned potential PET-MAD, first guess at the structure, which DFT may not use (10 atoms): 12 s on 4 vCPUs (AMD EPYC).", "r²SCAN single point, 11 runs (10 atoms): from 15 s (128 k-points, light settings) to 54 s (320 k-points) on 4 vCPUs (Intel Xeon), summing to 6.6 min.", "r²SCAN single point, 7 runs (spin-polarised, light settings): from 18 s to 39 s (both of those: 10 atoms, 120 k-points) on 16 vCPUs, summing to 3.4 min.", "r²SCAN relaxation (10 atoms, 144 k-points, 6 steps): 11 s on 16 vCPUs (AMD EPYC).", "r²SCAN single point with band energies (10 atoms, 144 k-points, bands at 136 k-points): 15 s on 16 vCPUs (AMD EPYC).", "r²SCAN single point with density of states (10 atoms, 72 k-points, 576-point k-mesh for the density of states): 7 s on 16 vCPUs (AMD EPYC).", "r²SCAN+SOC single point with density of states (10 atoms, 72 k-points, 576-point k-mesh for the density of states): 49 s on 16 vCPUs (AMD EPYC).", "Together these used 1.7 vCPU-hours."]}}